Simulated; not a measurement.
{"formula": "KAg3Te2", "space_group": "C2/m", "property": "band gap", "method": {"name": "HSE06, without phonons or spin–orbit coupling, but for the values that name the coupling", "program": "dft", "known_error": "In our tests on 80 compounds of Cu or Ag, HSE06 missed the measured gap by 0.35 eV on average, and was usually too narrow."}, "notes": ["HSE06's band edges were sought on its k-mesh, at points where the ground state's bands lie at or near their edges, and where its own levels pointed to a narrower gap. So a place that symmetry doesn't fix is usually taken from those bands, and is only rough.", "The change that spin–orbit coupling makes to the gap is from HSE06 made self-consistent with it.", "Coordinates of k are in the reciprocal axes of the conventional cell."], "caution": "The crystal's structure or ground state is in some doubt; see the notes after the results.", "values": {"band_gap_eV": 0.89, "gap_type": "indirect", "valence_top_at": "near k = (0.47, 0, −0.32)", "conduction_bottom_at": "Γ", "least_direct_gap_eV": 1.0, "least_direct_gap_at": "Γ", "band_gap_with_spin_orbit_eV": 0.8, "least_direct_gap_with_spin_orbit_eV": 0.85}, "structure": {"cell": {"a": 17.296, "b": 4.528, "c": 9.074, "beta": 113.85}, "sites": [["K", "4i", 0.1337, 0, 0.0481], ["Ag", "4i", 0.0618, 0, 0.414], ["Ag", "4i", 0.3078, 0, 0.5405], ["Ag", "4i", 0.4129, 0, 0.3707], ["Te", "4i", 0.206, 0, 0.7134], ["Te", "4i", 0.4806, 0, 0.7848]], "relaxed_in": "r²SCAN+rVV10", "starting_structure": "a calculated one from the Materials Project"}, "ground_state": {"method": "r²SCAN+rVV10", "program": "dft", "energy_above_hull_meV_per_atom": 0, "band_gap_eV": 0.52, "band_gap_with_spin_orbit_eV": 0.46, "magnetic_order": "none"}, "notes_on_the_results": {"notes": ["At their nearest, the two edges' k-points lie 0.24 Å⁻¹ apart.", "The remaining notes are on the crystal's structure and ground state.", "Learned potentials relaxed some other structures of this formula and put them higher, and DFT didn't calculate them, so one may still be lower."]}, "run_times": {"this_property": ["HSE06 single point with band energies, 2 runs (12 atoms): 24 s (16 k-points, bands at 2 k-points) and 40 s (48 k-points, bands at 3 k-points) on 16 vCPUs (AMD EPYC).", "HSE06 single point (12 atoms, 48 k-points): 7.4 min on 16 vCPUs (AMD EPYC).", "HSE06+SOC single point with band energies (12 atoms, 16 k-points, bands at 2 k-points): 1.7 min on 32 vCPUs (AMD EPYC).", "Together these used 3.2 vCPU-hours."]}}